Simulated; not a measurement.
{"formula": "BaSr2Ge3O9", "space_group": "P-1", "property": "band gap", "method": {"name": "HSE06, without phonons or spin–orbit coupling, but for the values that name the coupling", "program": "dft"}, "structure": {"cell": {"a": 7.096, "b": 7.099, "c": 10.084, "alpha": 70.09, "beta": 82.9, "gamma": 76.97}, "sites": [["Ba", "2i", 0.0629, 0.1913, 0.1487], ["Sr", "2i", 0.2653, 0.7451, 0.4965], ["Sr", "2i", 0.433, 0.5642, 0.1699], ["Ge", "2i", 0.0951, 0.3472, 0.7849], ["Ge", "2i", 0.2284, 0.2225, 0.5169], ["Ge", "2i", 0.4412, 0.9821, 0.8024], ["O", "2i", 0.0323, 0.3049, 0.6322], ["O", "2i", 0.1002, 0.599, 0.1056], ["O", "2i", 0.1167, 0.1473, 0.4077], ["O", "2i", 0.2257, 0.0975, 0.884], ["O", "2i", 0.234, 0.5308, 0.7472], ["O", "2i", 0.3515, 0.9864, 0.6408], ["O", "2i", 0.3753, 0.3979, 0.4452], ["O", "2i", 0.3795, 0.8746, 0.239], ["O", "2i", 0.4765, 0.2624, 0.0906]], "relaxed_in": "r²SCAN", "starting_structure": "a calculated one from the Open Quantum Materials Database"}, "values": {"band_gap_eV": 5.09, "gap_type": "direct", "valence_top_at": "Γ", "conduction_bottom_at": "Γ", "least_direct_gap_eV": 5.09, "band_gap_with_spin_orbit_eV": 5.1}, "ground_state": {"method": "r²SCAN", "program": "dft", "energy_above_hull_meV_per_atom": 0, "band_gap_eV": 4.0, "magnetic_order": "none"}, "notes_on_the_results": {"notes": ["The gap with spin–orbit coupling is HSE06's, plus the 0.01 eV that the coupling adds to the gap in r²SCAN on this structure."], "on_the_method": {"known_error": "In our tests on crystals other than halides to which it gave 4 to 6 eV, HSE06 missed 14 measured band gaps by 0.4 eV on average, nearly always too narrow, and 28 edges of absorption by as much, either way."}}, "run_times": {"this_property": ["HSE06 single point with band energies (30 atoms, 18 k-points, bands at 7 k-points): 66 s on 16 vCPUs (AMD EPYC).", "r²SCAN+SOC single point with band energies (30 atoms, 24 k-points, with a search for the band edges over many further k-points): 36 s on 16 vCPUs (AMD EPYC).", "Together these used 27 vCPU-minutes.", "Of these, the runs added for a study of the band edges with spin–orbit coupling (methods run: r²SCAN+SOC) used 9.6 vCPU-minutes.", "A calculation may also rest on runs that weren't added for it."]}}